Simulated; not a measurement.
{"formula": "C26H30N4O9", "space_group": "C2", "property": "effective masses", "method": {"name": "r²SCAN+rVV10 without spin–orbit coupling or phonons, as the bare bands' conductivity masses, averaged over each edge's carriers at 300 K", "program": "The DFT code and BoltzTraP2 26.3.1"}, "notes": ["A carrier's mass is the harmonic mean over directions.", "The distance to the next band is the least at one k-point, among the states within 0.1 eV of the edge.", "A density-of-states mass gives the effective density of states at 300 K, and can lie under the conductivity mass where a band isn't parabolic.", "Values are capped at 50 mₑ. A heavier mass is only rough, and the interpolation's noise can make it far too light.", "Coordinates of k are in the reciprocal axes of the conventional cell.", "The remaining notes are on the crystal's structure and ground state.", "In a crystal of molecules, the gap in r²SCAN+rVV10 was typically 35 to 45% narrower than by G₀W₀ in our tests."], "values": {"electron_mass_mₑ": 16, "electron_masses_by_direction_mₑ": {"along b": 5.5, "at 25° from [101]": "over 50", "at 23° from [10−1]": "over 50"}, "electron_density_of_states_mass_mₑ": 14, "effective_density_of_conduction_states_at_300_K_per_cm3": 1.3e+21, "conduction_bottom_at": "near k = (1, 0.4, 0)", "distance_to_the_next_conduction_band_eV": 0.0, "hole_mass_mₑ": 29, "hole_masses_by_direction_mₑ": {"along b": 12, "along c": "over 50", "normal to the bc plane": "over 50"}, "hole_density_of_states_mass_mₑ": 14, "effective_density_of_valence_states_at_300_K_per_cm3": 1.3e+21, "valence_top_at": "zone-boundary point k = (0.5, 0.5, −0.5)", "distance_to_the_next_valence_band_eV": 0.01}, "structure": {"cell": {"a": 25.407, "b": 5.057, "c": 9.843, "beta": 101.3}, "sites": [["C", "4c", 0.0282, 0, 0.7493], ["C", "4c", 0.0448, 0.1706, 0.4258], ["C", "4c", 0.0492, 0.2973, 0.5684], ["C", "4c", 0.0787, 0.3164, 0.3394], ["C", "4c", 0.0867, 1.0149, 0.8217], ["C", "4c", 0.0953, 0.0753, 0.971], ["C", "4c", 0.1267, 0.857, 0.7616], ["C", "4c", 0.1382, 0.7796, 0.1612], ["C", "4c", 0.1435, 0.9858, 0.0703], ["C", "4c", 0.182, 0.6948, 0.258], ["C", "4c", 0.1933, 0.1074, 0.077], ["C", "4c", 0.231, 0.8206, 0.2633], ["C", "4c", 0.2373, 0.0261, 0.1743], ["H", "4c", 0.0048, 0.5833, 0.9259], ["H", "4c", 0.04, 0.5088, 0.5588], ["H", "4c", 0.0583, -0.0354, 0.4395], ["H", "4c", 0.069, 0.527, 0.3355], ["H", "4c", 0.0593, 0.1056, 0.0136], ["H", "4c", 0.071, 0.2408, 0.2339], ["H", "4c", 0.0903, 0.2817, 0.6247], ["H", "4c", 0.0992, 0.688, 0.1553], ["H", "4c", 0.1211, 0.6467, 0.7783], ["H", "4c", 0.1209, 0.2884, 0.386], ["H", "4c", 0.1236, 0.8917, 0.6508], ["H", "4c", 0.167, 0.9137, 0.8137], ["H", "4c", 0.1791, 0.5371, 0.3301], ["H", "4c", 0.1969, 0.2685, 0.0068], ["H", "4c", 0.2238, 0.6186, 0.817], ["O", "2a", 0, 0.4639, 0], ["O", "4c", 0.0032, 0.8464, 0.2104], ["O", "4c", 0.1031, 0.2748, 0.873], ["O", "4c", 0.1817, 0.3703, 0.6199], ["O", "4c", 0.2267, 0.0355, 0.5665], ["N", "4c", 0.0124, 0.1656, 0.642], ["N", "4c", 0.2228, 0.2363, 0.6336]], "relaxed_in": "r²SCAN+rVV10", "starting_structure": "a measured one from the Crystallography Open Database"}, "ground_state": {"method": "r²SCAN+rVV10", "program": "dft", "energy_above_hull_meV_per_atom": 307, "magnetic_order": "none"}, "notes_on_the_results": {"notes": ["Electrons, whose edge lies at a point near k = (1, 0.4, 0): 5.53 mₑ along b, 240 at 25° from [101] and 500 at 23° from [10−1], with a harmonic mean of 16.1. Their density-of-states mass, with all bands and valleys, is 13.9 mₑ. At the edge's own wavevector, the next band lies 0.07 eV higher. Among the states within 0.1 eV of the edge, that vertical distance falls to zero.", "Holes, whose edge lies at the zone-boundary point k = (0.5, 0.5, −0.5): 12.2 mₑ along b, 50.0 along c and 3200 normal to the bc plane, with a harmonic mean of 29.4. Their density-of-states mass, with all bands and valleys, is 14.1 mₑ. At the edge's own wavevector, the next band lies 0.02 eV lower. Among the states within 0.1 eV of the edge, that vertical distance falls to about 0.01 eV.", "The remaining notes are on the crystal's structure and ground state.", "Its volume ends 8% smaller and its cell's b ends 8% shorter than in the measured structure from which it began. The calculation leaves out thermal and zero-point expansion."], "on_the_method": {"known_error": "We have no test on crystals of molecules or on bands as narrow as its electrons' and holes', whose masses depend strongly on the functional, and whose real carriers often hop as small polarons."}}, "run_times": {"this_property": ["r²SCAN+rVV10 single point with band energies, 6 runs (69 atoms, 25 k-points): from 11 s (bands at 2 k-points) to 5.4 min (bands at 320 k-points) on 16 vCPUs, summing to 10 min.", "BoltzTraP2, band interpolation and Boltzmann transport (69 atoms, 8 bands, 109 irreducible k-points): 8 s on 4 vCPUs (AMD EPYC).", "Together these used 2.7 vCPU-hours."]}}